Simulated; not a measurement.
{"formula": "AgPdRhO4", "space_group": "Imma", "property": "electric field gradients and quadrupole couplings", "method": {"name": "r²SCAN", "program": "dft", "known_error": "In our tests on 74 crystals, 83 quadrupole couplings of various elements lay typically 10% from the measured ones, and within 25% four times in five, though small ones can be far off."}, "notes": ["The gradients are for atoms at rest. Vzz is the tensor's principal value of largest size. A coupling is the size of eQVzz/h, for the isotope's tabulated quadrupole moment Q (Stone, IAEA, INDC(NDS)-0833, 2021). A site's number counts its element's sites in the structure's order.", "The remaining notes are on the crystal's structure and ground state.", "r²SCAN puts Cu's and Ag's filled d levels too high, so such a compound's gap is typically 0.8 to 1.5 eV too narrow, and can close."], "caution": "Some of these results are doubtful; see the notes after them.", "structure": {"cell": {"a": 6.246, "b": 6.291, "c": 8.769}, "sites": [["Ag", "4e", 0, 0.25, 0.6283], ["Pd", "4a", 0, 0, 0], ["Rh", "4c", 0.25, 0.25, 0.25], ["O", "8h", 0, 0.0427, 0.2299], ["O", "8i", 0.2096, 0.25, 0.0187]], "relaxed_in": "r²SCAN", "starting_structure": "a calculated one from the Alexandria database"}, "values": {"sites": {"Ag": {"Vzz_1e21_V_per_m2": 0.46, "asymmetry": 0.42}, "Pd": {"Vzz_1e21_V_per_m2": null}, "Rh": {"Vzz_1e21_V_per_m2": 2.65, "asymmetry": 0.03}, "O1": {"Vzz_1e21_V_per_m2": 4.7, "asymmetry": 0.86, "Vzz_axis": "towards a neighbouring Pd", "isotope": "17O", "quadrupole_coupling_size_MHz": 2.91, "highest_NQR_line_MHz": 0.787}, "O2": {"Vzz_1e21_V_per_m2": -4.35, "asymmetry": 0.64, "Vzz_axis": "at 33° to its shortest bond (to Rh)", "isotope": "17O", "quadrupole_coupling_size_MHz": 2.69, "highest_NQR_line_MHz": 0.756}}}, "ground_state": {"method": "r²SCAN", "program": "dft", "energy_above_hull_meV_per_atom": 43, "magnetic_order": "none"}, "notes_on_the_results": {"notes": ["In 10²¹ V/m², Vzz comes out as −2.51 (asymmetry 0.22) at Pd. That isn't given as a value, since it's what is left of large parts that cancel, on which our codes have disagreed.", "By Löwdin's projections, O1's p orbital along the axis of Vzz holds 1.56 electrons, and the two across it 1.67 each on average; O2's p orbital along the axis of Vzz holds 1.70 electrons, and the two across it 1.59 each on average. These counts move charge from anions to cations, so they compare only between sites with like neighbours, and to about 0.03 electron. In our tests an imbalance of under 0.2 electron followed the gradient poorly.", "Where the asymmetry is near 1, Vzz's sign and axis say little."]}, "run_times": {"this_property": ["r²SCAN single point with electric field gradients (14 atoms, 6×6×6 k-mesh): 17 s on 4 vCPUs (AMD EPYC).", "r²SCAN single point (14 atoms, 6×6×6 k-mesh): 23 s on 4 vCPUs (AMD EPYC).", "Together these used 2.7 vCPU-minutes."]}}